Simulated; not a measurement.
{"formula": "C17H13AgClN3O4S", "space_group": "P-1", "property": "band gap under pressure", "method": {"name": "r²SCAN+rVV10, from cells of slightly less and more volume with the shape and atoms relaxed, at 0 K", "program": "dft", "known_error": "In our tests of r²SCAN on nine mostly stiff crystals without moments, the gap's dE/d ln V was on average 1.0 eV from the measured one and its dE/dP 7 meV per GPa, though a soft crystal's error per GPa can be many times that."}, "notes": ["Its molecules, chains or layers are only weakly bound to one another, so the modulus, and any slope per GPa, is rough.", "The remaining notes are on the crystal's structure and ground state.", "r²SCAN+rVV10 puts Cu's and Ag's filled d levels too high, so such a compound's gap is typically 0.6 to 1.1 eV too narrow, and can close."], "structure": {"cell": {"a": 7.366, "b": 10.607, "c": 11.256, "alpha": 77.07, "beta": 71.21, "gamma": 77.96}, "sites": [["Ag", "2i", 0.0922, 0.0518, 0.0767], ["C", "2i", 0.0909, 0.0588, 0.6372], ["C", "2i", 0.154, 0.8348, 0.6898], ["C", "2i", 0.1813, 0.4266, 0.1796], ["C", "2i", 0.2043, 0.0557, 0.5129], ["C", "2i", 0.2074, 0.3846, 0.0658], ["C", "2i", 0.2474, 0.7287, 0.0334], ["C", "2i", 0.2672, 0.8228, 0.5671], ["C", "2i", 0.2932, 0.171, 0.8], ["C", "2i", 0.2971, 0.9357, 0.4756], ["C", "2i", 0.3412, 0.4256, 0.2213], ["C", "2i", 0.3926, 0.3388, 0.9958], ["C", "2i", 0.4094, 0.0304, 0.2449], ["C", "2i", 0.4247, 0.1757, 0.68], ["C", "2i", 0.4261, 0.9292, 0.346], ["C", "2i", 0.4466, 0.6669, 0.9626], ["C", "2i", 0.4582, 0.9751, 0.8735], ["C", "2i", 0.4741, 0.6206, 0.8509], ["O", "2i", 0.1106, 0.7322, 0.9886], ["O", "2i", 0.221, 0.3874, 0.4707], ["O", "2i", 0.2354, 0.7776, 0.129], ["O", "2i", 0.4816, 0.5109, 0.643], ["N", "2i", 0.0679, 0.9506, 0.7254], ["N", "2i", 0.1941, 0.6199, 0.3701], ["N", "2i", 0.3084, 0.0715, 0.8954], ["H", "2i", 0.0175, 0.1498, 0.67], ["H", "2i", 0.05, 0.6136, 0.4097], ["H", "2i", 0.0826, 0.386, 0.0341], ["H", "2i", 0.1302, 0.7504, 0.7641], ["H", "2i", 0.1686, 0.2462, 0.8225], ["H", "2i", 0.2246, 0.682, 0.2831], ["H", "2i", 0.2232, 0.1478, 0.4484], ["H", "2i", 0.2947, 0.1132, 0.2564], ["H", "2i", 0.3289, 0.726, 0.5445], ["H", "2i", 0.3503, 0.6188, 0.8201], ["H", "2i", 0.403, 0.2579, 0.6066], ["H", "2i", 0.4144, 0.3061, 0.907], ["H", "2i", 0.4695, 0.9001, 0.9544], ["S", "2i", 0.3237, 0.4773, 0.3654], ["Cl", "2i", 0.0529, 0.5203, 0.7349]], "relaxed_in": "r²SCAN+rVV10", "starting_structure": "a measured one from the Crystallography Open Database"}, "values": {"gap_slope_with_pressure_meV_per_GPa": -66.1, "gap_slope_with_log_volume_eV": 1.17, "least_direct_gap_slope_with_log_volume_eV": 1.08, "hydrostatic_bulk_modulus_GPa": 17.6}, "ground_state": {"method": "r²SCAN+rVV10", "program": "dft", "energy_above_hull_meV_per_atom": 283, "band_gap_eV": 1.68, "magnetic_order": "none"}, "notes_on_the_results": {"notes": ["With 2% less and more volume (steps of 0.02 in ln V), and the shape and atoms relaxed, the pressure changes by +0.39 and −0.32 GPa, which is a bulk modulus of 17.6 GPa. Each 1% of volume changes a by 0.44%, b by 0.58% and c by 0.18%, and the angles too.", "The r²SCAN+rVV10 gap changes by −24 meV when squeezed and by +23 meV when stretched, so dE/d ln V is 1.17 eV and dE/dP is −66.1 meV per GPa.", "The least direct gap changes by −22 meV when squeezed and by +21 meV when stretched, so its dE/d ln V is 1.08 eV and its dE/dP is −61.2 meV per GPa."]}, "run_times": {"this_property": ["r²SCAN+rVV10 relaxation in a fixed cell, 11 runs (80 atoms, 60 k-points): from 36 s (2 steps) to 2.2 min (9 steps) on 16 vCPUs (AMD EPYC), summing to 18 min.", "r²SCAN+rVV10 single point with band energies, 3 runs (80 atoms, bands at 31 k-points): from 14 s (18 k-points) to 25 s (12 k-points) on 16 vCPUs (AMD EPYC), summing to 57 s.", "Together these used 4.9 vCPU-hours."]}}